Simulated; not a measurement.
{"material": "TiCu4", "space_group": "Pnma (62)", "method": "Plane-wave PAW DFT in our DFT code, on a perfect, fully ordered crystal, which may really be disordered, or stable only at another pressure or temperature. The main method, r²SCAN, relaxed it at 0 K within its space group, and searched its primitive cell for a lower electronic or magnetic state. Its Fermi surface is in r²SCAN, PBEsol, LAK (the meta-GGA of Lebeda, Aschebrock and Kümmel) and HSE06, all from that structure and any moments, with no further search. Spin–orbit coupling is left out unless it's named. The interpolated bands were cut into sheets at a row of energies, for a thermal mean at 295 K, and Chambers's formula was summed over the electrons' semiclassical orbits on them, without magnetic breakdown. Except in any section on phonons, the scattering isn't calculated. Every state is assumed to have either the same mean free path λ or the same relaxation time, whose size then cancels from the weak-field Hall coefficient. In r²SCAN, PBEsol and LAK the sheets are the program's coarser ones, since the run with the usual ones failed. The Hall tensors for assumed scattering in r²SCAN, PBEsol and LAK, at 295 K, and any bands' parts of them, come instead from further runs, in which our own code summed the weak-field limit of Chambers's formula over the sheets' triangles, with no orbits. Those sheets were cut at the usual accuracy.", "definitions": "The Hall tensor R is that of E = (R B) × J, and is negative for electrons. Its mean is a third of its trace. The Hall density is 1/|eR|, from that mean, and counts the carriers only for a single round pocket. ρλ is the resistivity times an equal path, and its mean is that of the mean conductivity. The Hall mobility is the size of the mean R over the mean resistivity, so in an anisotropic metal it mixes directions. It's left out where the anisotropy is extreme, or puts it above the mobility for every choice of axes. The ballistic conductance is per area of the named plane. x lies along a, y in the plane of a and b, and z at right angles to both.", "tests": "Our tests, as shares of a Hall tensor's largest component (or of 0.5e-10 m³/C, if that is more), for assumed scattering: in the main method, finer meshes and sheets moved about 4,000 metals' tensors at 0 K by a median 0.3%, about one in 100 by over 10%, and the worst by 56%. Our own sum over the triangles stands in for the orbits where the usual sheets failed, where ρλ differs over tenfold between directions, or where the tensors at 0 and 295 K lie very far apart. In PBEsol, VASP with BoltzTraP2 repeated 131 cells of up to 8 atoms within a median 2.5% for equal paths and 5% for equal times, though a tenth were over about 20% off, and the worst 73%. The finer settings moved the mean transverse magnetoresistance at 100 T nm by a median 0.3% of itself and up to 20%, where it's over 0.001%. HSE06's k-mesh is twice as coarse as the others', and neither it nor the phonons' meshes were tested.", "lab_check": "Our Hall coefficients missed their lab check, which was fixed beforehand for equal paths. In 15 nonmagnetic compounds at room temperature, two of them silicides and none an aluminide, the main method's differed from the measured ones by a median 59%, with one sign wrong, and 5 of 14 elements' signs were wrong too. For equal times the compounds' differed by 57%, with no sign wrong. With the phonons' own scattering they differed by 39%, with no sign wrong, in the 14 that gave a value. Most of the measurements are of films or were read off figures, and three doubtful ones were left out. Other studies of three of our worst misses, which we looked for only afterwards, differ from those used by up to tenfold and lie nearer to ours, so these figures may overstate our errors up to twofold.", "series": ["The Cu–Ti system: Hall coefficients"], "doubts": ["Some of these results are doubtful; see the notes after them."], "with_the_phonons'_scattering": "Its phonons weren't calculated, so its stability is unchecked too.", "Hall_coefficient_at_295_K_for_assumed_scattering_1e-10_m3_C": {"r²SCAN": {"equal_mean_free_paths": {"field along a": -1.54, "field along b": 0.679, "field along c": 0.511, "mean": -0.117}, "equal_relaxation_times": {"field along a": -4.67, "field along b": -1.81, "field along c": -2.18, "mean": -2.89}}, "PBEsol": {"equal_mean_free_paths": {"field along a": -1.95, "field along b": 0.814, "field along c": 0.511, "mean": -0.208}, "equal_relaxation_times": {"field along a": -5.12, "field along b": -1.37, "field along c": -2.16, "mean": -2.88}}, "LAK": {"equal_mean_free_paths": {"field along a": -0.822, "field along b": 0.192, "field along c": 0.352, "mean": -0.093}, "equal_relaxation_times": {"field along a": -3.96, "field along b": -2.49, "field along c": -2.21, "mean": -2.89}}, "HSE06": {"equal_mean_free_paths": {"field along a": -1.87, "field along b": 1.31, "field along c": 1.64, "mean": 0.359}, "equal_relaxation_times": {"field along a": -4.93, "field along b": -0.517, "field along c": -2.67, "mean": -2.71}}}, "its_mean_for_equal_paths": {"sign": "The methods disagree on its sign.", "range_across_methods_1e-10_m3_C": 0.567, "as_percent_of_their_mean_size": 290.0, "equal_times_give_the_opposite_sign_in": ["HSE06"]}, "from_that_mean": {"PBEsol": {"sign": "as of electrons", "Hall_density_1e22_per_cm3": 30.0, "Hall_density_per_atom": 3.69, "Hall_mobility_for_each_nm_of_path_cm2_V_s": 0.133}, "LAK": {"sign": "as of electrons", "Hall_density_1e22_per_cm3": 67.3, "Hall_density_per_atom": 8.3, "Hall_mobility_for_each_nm_of_path_cm2_V_s": 0.0579}}, "by_band_in_r²SCAN_for_equal_paths": {"about": "The bands near the Fermi level, upwards in energy, but for those with next to no part. Two that a screw axis sticks together on a face of the zone count as one.", "bands": [{"percent_of_the_conductivity": 0.0, "part_of_the_mean_Hall_coefficient_1e-10_m3_C": 0.014}, {"percent_of_the_conductivity": 50.1, "part_of_the_mean_Hall_coefficient_1e-10_m3_C": 2.16}, {"percent_of_the_conductivity": 38.4, "part_of_the_mean_Hall_coefficient_1e-10_m3_C": -0.608}, {"percent_of_the_conductivity": 11.5, "part_of_the_mean_Hall_coefficient_1e-10_m3_C": -1.69}]}, "magnetoresistance": {"about": "The rise of the resistivity in a field, in % and to no finer than 0.001, for equal paths. It depends only on the field times the path. A mean is over fields and currents along x, y and z. These values have no lab check.", "transverse_mean": {"r²SCAN": {"100 T nm": 2.0, "1000 T nm": 47.0}, "PBEsol": {"100 T nm": 2.0, "1000 T nm": 47.0}, "LAK": {"100 T nm": 2.0, "1000 T nm": 47.0}, "HSE06": {"100 T nm": 1.7, "1000 T nm": 45.0}}, "longitudinal_mean": {"r²SCAN": {"100 T nm": 1.2, "1000 T nm": 20.0}, "PBEsol": {"100 T nm": 1.1, "1000 T nm": 19.0}, "LAK": {"100 T nm": 1.1, "1000 T nm": 21.0}, "HSE06": {"100 T nm": 0.93, "1000 T nm": 18.0}}, "in_r²SCAN_at_100_T_nm": {"field along x": {"current along x": 1.2, "current along y": 1.6, "current along z": 2.6}, "field along y": {"current along x": 1.9, "current along y": 0.99, "current along z": 2.0}, "field along z": {"current along x": 2.2, "current along y": 1.8, "current along z": 1.3}}}, "Fermi_surface": {"r²SCAN": {"rho_lambda_1e-16_ohm_m2": {"along a": 17.6, "along b": 12.4, "along c": 18.9, "mean": 15.7}, "mean_speed_1e5_m_s": 3.61, "ballistic_conductance_1e15_S_m2": {"(001)": 0.434, "(100)": 0.443, "(010)": 0.562, "(110)": 0.514, "(101)": 0.435, "(011)": 0.541, "(111)": 0.507}}, "PBEsol": {"rho_lambda_1e-16_ohm_m2": {"along a": 17.2, "along b": 12.8, "along c": 18.0, "mean": 15.6}, "mean_speed_1e5_m_s": 3.43, "ballistic_conductance_1e15_S_m2": {"(001)": 0.445, "(100)": 0.453, "(010)": 0.55, "(110)": 0.51, "(101)": 0.444, "(011)": 0.531, "(111)": 0.504}}, "LAK": {"rho_lambda_1e-16_ohm_m2": {"along a": 17.6, "along b": 11.8, "along c": 21.7, "mean": 16.0}, "mean_speed_1e5_m_s": 3.68, "ballistic_conductance_1e15_S_m2": {"(001)": 0.399, "(100)": 0.436, "(010)": 0.574, "(110)": 0.521, "(101)": 0.428, "(011)": 0.551, "(111)": 0.512}}, "HSE06": {"rho_lambda_1e-16_ohm_m2": {"along a": 19.0, "along b": 14.5, "along c": 16.6, "mean": 16.5}, "mean_speed_1e5_m_s": 4.45, "ballistic_conductance_1e15_S_m2": {"(001)": 0.458, "(100)": 0.419, "(010)": 0.507, "(110)": 0.462, "(101)": 0.415, "(011)": 0.492, "(111)": 0.461}}}, "at_0_K": {"Hall_coefficient_1e-10_m3_C": {"r²SCAN": {"equal_mean_free_paths": {"field along a": -1.63, "field along b": 0.717, "field along c": 0.791, "mean": -0.04}, "equal_relaxation_times": {"field along a": -4.47, "field along b": -1.85, "field along c": -1.92, "mean": -2.75}}}, "largest_change_of_a_component_with_finer_meshes_and_sheets_in_r²SCAN": {"equal_mean_free_paths": {"1e-10_m3_C": 0.007, "percent_of_the_largest_component": 0.4}, "equal_relaxation_times": {"1e-10_m3_C": 0.003, "percent_of_the_largest_component": 0.1}}}, "copper_calculated_likewise": {"Hall_coefficient_at_295_K_1e-10_m3_C": {"with_the_phonons'_scattering": {"r²SCAN": -0.399, "PBEsol": -0.389, "RPBE": -0.477}, "equal_mean_free_paths": {"r²SCAN": -0.357, "PBEsol": -0.358, "LAK": -0.35, "HSE06": -0.375}, "equal_relaxation_times": {"r²SCAN": -0.452, "PBEsol": -0.453, "LAK": -0.444, "HSE06": -0.472}}, "transverse_magnetoresistance_at_100_T_nm_percent": {"r²SCAN": 0.027, "PBEsol": 0.027, "LAK": 0.027, "HSE06": 0.028}}, "structure_in_r²SCAN": {"conventional_cell": {"lengths_A": [4.4785, 4.2964, 12.8157], "angles_deg": [90.0, 90.0, 90.0]}, "primitive_vectors_A": [[4.4785, 0.0, 0.0], [0.0, 4.2964, 0.0], [0.0, 0.0, 12.8157]], "fractional_sites": [["Ti", 0.1522, 0.25, 0.0969], ["Ti", 0.3478, 0.75, 0.5969], ["Ti", 0.8478, 0.75, 0.9031], ["Ti", 0.6522, 0.25, 0.4031], ["Cu", 0.152, 0.25, 0.2995], ["Cu", 0.348, 0.75, 0.7995], ["Cu", 0.848, 0.75, 0.7005], ["Cu", 0.652, 0.25, 0.2005], ["Cu", 0.1593, 0.25, 0.503], ["Cu", 0.3407, 0.75, 0.003], ["Cu", 0.8407, 0.75, 0.497], ["Cu", 0.6593, 0.25, 0.997], ["Cu", 0.1744, 0.25, 0.7021], ["Cu", 0.3256, 0.75, 0.2021], ["Cu", 0.8256, 0.75, 0.2979], ["Cu", 0.6744, 0.25, 0.7979], ["Cu", 0.181, 0.25, 0.8951], ["Cu", 0.319, 0.75, 0.3951], ["Cu", 0.819, 0.75, 0.1049], ["Cu", 0.681, 0.25, 0.6049]]}, "notes_on_the_results": {"doubts": ["In HSE06 the program warned of a possible lower state, with a gap or unpaired spins, though true metals can get that warning too. None was searched for.", "For a field along at least one axis, the Hall coefficient's sign depends on the scattering.", "In r²SCAN its bands' parts of the mean Hall coefficient for equal paths nearly cancel, so unequal scattering could change even its sign."]}, "run_times": ["r²SCAN relaxation of the crystal, with a search for lower electronic states, in our DFT code (20 atoms): 574 s on 32 vCPUs (Intel Xeon).", "r²SCAN Fermi sheets at 295 K, with their orbits in a magnetic field, in our DFT code, in which at least one calculation stopped for want of memory: 1,053 s on 16 vCPUs (Intel Xeon).", "r²SCAN Fermi sheets at 295 K, with their orbits in a magnetic field, in our DFT code (20 atoms): 105 s on 16 vCPUs (Intel Xeon).", "r²SCAN Fermi sheets at 0 K, with their orbits in a magnetic field, in our DFT code, 2 runs (20 atoms): 138 to 403 s each on 16 vCPUs (Intel Xeon).", "PBEsol Fermi sheets at 295 K, with their orbits in a magnetic field, in our DFT code, in which at least one calculation stopped for want of memory: 516 s on 16 vCPUs (AMD EPYC).", "PBEsol Fermi sheets at 295 K, with their orbits in a magnetic field, in our DFT code (20 atoms): 74 s on 16 vCPUs (AMD EPYC).", "LAK Fermi sheets at 295 K, with their orbits in a magnetic field, in our DFT code, in which at least one calculation stopped for want of memory: 929 s on 16 vCPUs (Intel Xeon).", "LAK Fermi sheets at 295 K, with their orbits in a magnetic field, in our DFT code (20 atoms): 163 s on 16 vCPUs (AMD EPYC 9755).", "HSE06 Fermi sheets at 295 K, with their orbits in a magnetic field, in our DFT code (20 atoms): 977 s on 16 vCPUs (Intel Xeon).", "r²SCAN Fermi sheets at 295 K, for the sum over their triangles, in our DFT code (20 atoms): 878 s on 16 vCPUs (Intel Xeon).", "PBEsol Fermi sheets at 295 K, for the sum over their triangles, in our DFT code, 2 runs (20 atoms): 57 to 695 s each on 16 vCPUs (AMD EPYC).", "LAK Fermi sheets at 295 K, for the sum over their triangles, in our DFT code, 2 runs (20 atoms): 220 to 699 s each on 16 vCPUs (AMD EPYC, Intel Xeon)."]}